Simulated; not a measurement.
{"formula": "WTeSe", "space_group": "P-6m2", "property": "refractive index and optical absorption", "method": {"name": "r²SCAN+rVV10 by independent particles, moved to HSE06's gap, without excitons, local fields, phonons or spin–orbit coupling", "program": "dft", "known_error": "In our tests on 54 crystals with direct gaps over 1.2 eV, it missed the refractive index measured below the gap by 3% on average, while Abbe numbers were about a quarter too high, and absorption near the edge was often only half the measured."}, "notes": ["Local fields would lower the index and the absorption most for light polarised perpendicular to its layers. In our tests on four layered semiconductors, that index less the one within the layers was 0.2 to 0.6 too high, so a large birefringence may be half the real one, and a small one many times too small or of the wrong sign. If p, d or f levels of W and Te form a band edge, spin–orbit coupling mixes them, which can brighten a weak or forbidden transition, though not one that parity forbids, and can shrink the spread between polarisations.", "The remaining notes are on the crystal's structure and ground state.", "The ground state's two gaps alone don't show whether spin–orbit coupling has inverted the bands.", "Without spin–orbit coupling, a narrow gap in r²SCAN+rVV10 of a compound of Sb, Te, Hg or Tl can be too wide as well as too narrow.", "With spin–orbit coupling a gap in r²SCAN+rVV10 is usually too narrow, unless the bands are inverted, so it needn't be nearer the real one than the gap without."], "caution": "Some of these results are doubtful; see the notes after them.", "structure": {"cell": {"a": 3.412, "c": 13.705}, "sites": [["W", "1a", 0, 0, 0], ["W", "1d", "1/3", "2/3", 0.5], ["Te", "2g", 0, 0, 0.365], ["Se", "2h", "1/3", "2/3", 0.1188]], "relaxed_in": "r²SCAN+rVV10", "starting_structure": "a calculated one from the Alexandria database"}, "values": {"refractive_index_at_long_wavelengths": 3.69, "electronic_permittivity": 13.6, "refractive_index_at_589_nm": 4.19, "refractive_index_at_589_nm_by_polarisation": {"across c": 4.47, "along c": 3.64}, "birefringence_at_long_wavelengths": 0.748, "birefringence_at_589_nm": 0.834, "abbe_number": null, "onset_of_direct_absorption_at_1_per_μm_eV": 1.59, "onset_above_band_gap_eV": 0.69, "onset_of_direct_absorption_at_10_per_μm_eV": 1.74, "direct_absorption_at_589_nm_per_μm": 20, "efficiency_of_an_ideal_solar_cell_0.5_μm_thick_by_direct_absorption_percent": 15.9}, "ground_state": {"method": "r²SCAN+rVV10", "program": "dft", "energy_above_hull_meV_per_atom": 49, "magnetic_order": "none"}, "notes_on_the_results": {"notes": ["Every transition is moved up by 0.27 eV, which makes the least direct gap 0.89 eV, as in HSE06. That is also its band gap.", "The transition across r²SCAN+rVV10's least direct gap, at K, is weak: its Kane energy 2|p|²/m is 0.05 eV, as a mean over polarisations (0.07 across c and 0.00 along c). The first transition at that point whose mean Kane energy is 1 eV or more lies 0.72 eV higher.", "Direct absorption that is under 1 per μm, but can still matter in a thick piece, begins at the least direct gap of 0.89 eV.", "Some polarisation reaches 1 per μm at 1.58 eV, and at 1.93 eV all of them do, a spread of 0.35 eV. By axis, it is first reached at 1.58 eV across c and 1.93 eV along c.", "Up to 8 eV, the mean ε₂, smoothed by 0.1 eV, has peaks of 17 at 2.9 eV, 15 at 4.3 eV and 16 at 4.8 eV.", "Light of 589 nm lies above the direct gap, so the index there is the real part of a complex one, which we haven't tested and which can change fast with the wavelength. The mean index doesn't rise from 656 nm to 486, where it is 4.50 and 4.27, so it has no Abbe number.", "Sunlight (AM1.5G) offers 52.1 mA/cm² above the band gap of 0.89 eV, of which a film 500 nm thick on a mirror, with no reflection at its front, absorbs 29.2. With only the radiative loss of a perfect absorber with that gap, a film's efficiency would be 15.9%.", "Spin–orbit coupling, which is left out, narrows the least direct gap by 0.32 eV, and may move the onsets by as much. A solar cell's efficiency could be far from this one.", "The onsets share the error of HSE06's gap. In our tests on 27 semiconductors to which it gave under 1 eV, HSE06 missed the measured gap by 0.2 eV on average.", "The remaining notes are on the crystal's structure and ground state.", "Another structure of this formula, one from Alexandria in space group C2/m, lies 34 meV per atom below the crystal."]}, "run_times": {"this_property": ["HSE06 single point with band energies (6 atoms, 128 k-points, bands at 4 k-points): 29 s on 16 vCPUs (AMD EPYC).", "HSE06 single point (6 atoms, 128 k-points): 14 s on 16 vCPUs (AMD EPYC).", "r²SCAN+rVV10 single point with independent-particle optics (6 atoms, 300 k-points, 83 bands, k·p interpolation between the k-points): 38 s on 4 vCPUs (AMD EPYC).", "r²SCAN+rVV10 single point with independent-particle optics (6 atoms, 300 k-points, 1 k-point for the optics, 20 empty bands): 21 s on 4 vCPUs (AMD EPYC).", "Together these used 15 vCPU-minutes."]}}